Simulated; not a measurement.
{"formula": "PtTeSe4", "space_group": "C2/m", "property": "point defect", "of": {"defect": "Te on Pt's site"}, "method": {"name": "HSE06 supercell at one k-point, with the atoms held where r²SCAN+rVV10 left them after a search in PBEsol, and corrected for its size", "program": "VASP 6.6.1, with our DFT code for the band gap and the permittivities, and pydefect 0.10.1 for the correction"}, "notes": ["Only the nearest neighbours are listed, so longer bonds may be left out.", "The remaining notes are on the crystal's structure and ground state.", "Without spin–orbit coupling, a narrow gap in r²SCAN+rVV10 of a compound of Sb, Te, Hg or Tl can be too wide as well as too narrow."], "caution": "Some of these results are doubtful; see the notes after them.", "values": {"host_band_gap_eV": 0.43, "stable_charges": [0], "further_charges_may_be_stable": true, "transition_levels": []}, "structure": {"cell": {"a": 12.075, "b": 3.797, "c": 6.588, "beta": 101.02}, "sites": [["Pt", "2a", 0, 0, 0], ["Te", "2d", 0, 0.5, 0.5], ["Se", "4i", 0.1329, 0, 0.3474], ["Se", "4i", 0.3791, 0, 0.0923]], "relaxed_in": "r²SCAN+rVV10", "starting_structure": "a calculated one from the Open Quantum Materials Database"}, "ground_state": {"method": "r²SCAN+rVV10", "program": "our DFT code", "energy_above_hull_meV_per_atom": 63, "magnetic_order": "none"}, "notes_on_the_results": {"notes": ["Charges from +2 to 0 were calculated, in a supercell of 48 atoms whose images lie 10.1 Å apart. There, at one mean-value k-point, away from Γ, VASP relaxed ten defect structures with PBEsol, and then, with r²SCAN+rVV10, the best at each charge that the defect held. A relaxation stops, often at its first step in the second functional, once it is predicted to gain under 4 meV more in the first or 8 meV in the second, and that gain is counted. One that runs out of steps may have up to 50 meV left. The size correction (after Kumagai and Oba) uses a static permittivity of 13 to 63 by axis, from our DFT code's perturbation theory with r²SCAN. That functional gives this crystal a direct gap of only 0.40 eV, so the permittivity is a rough one, from a coarse k-mesh that avoids the points of high symmetry.", "VASP then ran HSE06 on one of the defect's structures and on the perfect cell, with the atoms held. Those are the states that were stable in r²SCAN or might become so, and the hybrid hasn't tested any other charge. The valence-band top is the perfect cell's highest level, moved by r²SCAN's step from its k-point to the true top, and the gap of 0.4 eV is HSE06's by our DFT code. These values leave out spin–orbit coupling, which widens the ground state's gap by 0.02 eV.", "The defect is neutral at every Fermi level, with no level found in the gap. No positive state was found to be stable in the gap. No negative state was found to be stable in the gap.", "Counting from the valence-band top, the study from r²SCAN+rVV10's energies, in the same gap, has no level in the gap.", "At a charge of 0, it has 6 Se at 2.80 to 2.83 Å, where Pt had 6 Se at 2.54 Å.", "No run was made at a negative charge, since the search stops where PBEsol shows no level of the defect's own for more electrons, so such a state isn't ruled out.", "The remaining notes are on the crystal's structure and ground state.", "The crystal's relaxation began in space group P-1 with 6 atoms in the primitive cell, and ended within 0.03 Å of the higher symmetry of space group C2/m."], "on_the_method": {"known_error": "This sort of defect wasn't checked systematically, but donors' levels deeper than 0.1 eV were 0.3 eV from measured ones on average, and anion vacancies' 0.5 eV."}}, "run_times": {"this_property": ["Our DFT code, r²SCAN single point, 2 runs (6 atoms): 6 s (72 k-points) and 15 s (288 k-points) on 4 vCPUs (AMD EPYC).", "Our DFT code, r²SCAN single point with band energies (6 atoms, 160 k-points, bands at 390 k-points): 10 s on 16 vCPUs (AMD EPYC).", "Our DFT code, r²SCAN single point with band energies, 2 runs (6 atoms, 160 k-points): 14 s (bands at 91 k-points) and 14 s (bands at 90 k-points) on 4 vCPUs (AMD EPYC).", "Our DFT code, HSE06 single point with band energies, 3 runs (6 atoms, 112 k-points): from 3.0 min (bands at 9 k-points) to 4.0 min (bands at 14 k-points) on 16 vCPUs (AMD EPYC), summing to 10 min.", "Our DFT code, HSE06 single point (6 atoms, 112 k-points): 87 s on 16 vCPUs (AMD EPYC).", "Our DFT code, r²SCAN single point with band energies (6 atoms, 128 k-points, bands at 4 k-points): 10 s on 4 vCPUs (AMD EPYC).", "Our DFT code, r²SCAN DFPT permittivity and Born charges with their ground state (6 atoms, 72 k-points): 91 s on 16 vCPUs (AMD EPYC).", "Our DFT code, r²SCAN DFPT Γ-point phonons with their ground state (6 atoms, 72 k-points): 4.5 min on 16 vCPUs (AMD EPYC).", "pydefect, finite-size charge corrections, 5 runs: 2 to 4 s each on 4 vCPUs, summing to 13 s.", "Its runs, timed or not, include those on the perfect crystal, and the semilocal search for the defect's structures."]}}